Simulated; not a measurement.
{"formula": "CsCuUSe3", "space_group": "Cmcm", "property": "magnetic ordering temperature, exchange couplings and magnons", "method": {"name": "r²SCAN+rVV10 fit to collinear orders' energies, with a classical Monte Carlo", "program": "The DFT code and UppASD 6.0.2", "known_error": "Our tests had too few crystals with such spins to give its error."}, "notes": ["These values belong to the calculated collinear order, which may well not be the real one, and another order would have others.", "The couplings are from the energies of collinear orders, with the relaxed crystal held. 12 runs were made, in cells of up to 24 atoms. The k-meshes have 32 to 81 points.", "The Curie–Weiss temperature is much rougher than an ordering temperature, and can have the wrong sign where couplings compete.", "With the same couplings, quantum spins S would have mean-field and Curie–Weiss temperatures (S + 1)/S times as large as these classical ones.", "The remaining notes are on the crystal's structure and ground state.", "A partly filled 5f shell has several states in r²SCAN, and a calculation can end in one that is up to 0.1 eV per atom above the lowest, with another gap and another ranking of the magnetic orders.", "The ground state's moments on uranium are the spins alone, without the orbital moments that spin–orbit coupling brings. The real moments on uranium, and their order, may be quite different, or they may vanish.", "r²SCAN puts the filled 5f levels of uranium too high and the empty ones too low, so the real gap may be much wider than r²SCAN's.", "With spin–orbit coupling a gap in r²SCAN+rVV10 is usually too narrow, so it needn't be nearer the real one than the gap without.", "r²SCAN+rVV10 can choose the wrong magnetic order, or give one to a crystal that really has none."], "caution": "Some of these results are doubtful; see the notes after them.", "values": {"curie_temperature_K": null}, "structure": {"cell": {"a": 4.11, "b": 15.735, "c": 10.737}, "sites": [["Cs", "4c", 0, 0.259, 0.25], ["Cu", "4c", 0, 0.5358, 0.25], ["U", "4a", 0, 0, 0], ["Se", "4c", 0, 0.9456, 0.25], ["Se", "8f", 0, 0.3808, 0.5603]], "relaxed_in": "r²SCAN+rVV10", "starting_structure": "a measured one from the Crystallography Open Database"}, "ground_state": {"method": "r²SCAN+rVV10", "program": "dft", "energy_above_hull_meV_per_atom": 0, "magnetic_order": "ferromagnetic", "kind_of_order_is_decided_in_this_method": false}, "notes_on_the_results": {"notes": ["The fit is too poor for any of the figures below to be given as a value. Such a misfit comes from couplings of more than two spins, from orbitals that are filled differently in different orders, or from longer couplings than could be fitted.", "They are fitted to E = −Σ J e·e over pairs of unit vectors, so a positive J favours parallel spins. There are 4 couplings, out to 8.1 Å, which take in those of longer bonds. Of the couplings, 3 are too small to tell from none, and taken as none. The fit misses the energies by 5.9 meV per spin, where those energies span 29 meV per spin. The spins are U 2.0 μB, by the orders' net moments. Spin–orbit coupling is left out, and the functional describes the f moments of U badly, so what follows may be far from the truth.", "The chief couplings in meV, each with the first atom's number of such neighbours: U–U +9.5 (2 at 5.37 Å).", "All of one atom's couplings add up to: U +19.0 meV.", "In the model this order is stable against every small turn, so no spiral, canting or other order lies lower.", "In a classical Monte Carlo (UppASD) it orders at 2.3 K, against 73 K in mean field. Its couplings of over a twentieth of the strongest join the spins only into chains. The Monte Carlo's figure then rests on what little holds the order together, and on the shape of the sample that was simulated, so it isn't given as a value. Whether and where the real crystal orders would also depend on quantum fluctuations and on the anisotropy, which is left out. The Curie–Weiss temperature is +73 K.", "Magnons, by UppASD's linear spin-wave theory without anisotropy: their band is 38 meV wide, and some spins twist almost freely, at least in one direction, so no stiffness is given for the long waves.", "The remaining notes are on the crystal's structure and ground state.", "The magnetic order is undecided, since the lowest states are too close to rank with confidence."]}, "run_times": {"this_property": ["r²SCAN+rVV10 single point, 12 runs (spin-polarised): from 48 s (12 atoms, 81 k-points) to 14 min (24 atoms, 40 k-points) on 16 vCPUs (AMD EPYC), summing to 80 min.", "UppASD, classical Heisenberg Monte Carlo temperature scan with the model's ground state and spin waves (2 spins and 2 couplings per cell, supercells of some thousands of spins): 24 s on 16 vCPUs (Intel Xeon).", "Together these used 21 vCPU-hours."]}}